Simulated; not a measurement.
{"formula": "BaBiCuTe3", "space_group": "P2_1/m", "property": "Bader charges", "method": {"name": "r²SCAN+rVV10, with Bader's analysis of the density", "program": "our DFT code", "known_error": "In our tests on over 100 crystals, our DFT code's and VASP's mean charges of an element differed by 0.01 e in the median, and by about 0.3 e at most, in perchlorates, where our DFT code's match a calculation with all the electrons."}, "notes": ["Sites are numbered by element in the order of the structure's list, and are given only where an element's atoms differ by 0.05 e or more.", "A Bader charge is not an oxidation state: in a salt it's usually smaller, and in an alloy it also counts how the atoms share the space.", "Our own script averages the atoms' charges, and gives any maximum of the density on a bond between two like atoms of a non-metal or metalloid to those atoms.", "The values leave out spin–orbit coupling.", "The remaining notes are on the crystal's structure and ground state.", "The ground state's two gaps alone don't show whether spin–orbit coupling has inverted the bands.", "r²SCAN+rVV10 puts Cu's and Ag's filled d levels too high, so such a compound's gap is typically 0.6 to 1.1 eV too narrow, and can close.", "With spin–orbit coupling a gap in r²SCAN+rVV10 is usually too narrow, unless the bands are inverted, so it needn't be nearer the real one than the gap without."], "structure": {"cell": {"a": 9.547, "b": 4.433, "c": 9.699, "beta": 103.61}, "sites": [["Ba", "2e", 0.1769, 0.25, 0.2478], ["Bi", "2e", 0.6645, 0.25, 0.1499], ["Cu", "2e", 0.0662, 0.25, 0.5709], ["Te", "2e", 0.1113, 0.25, 0.8649], ["Te", "2e", 0.5574, 0.25, 0.8187], ["Te", "2e", 0.7875, 0.25, 0.4751]], "relaxed_in": "r²SCAN+rVV10", "starting_structure": "a calculated one from the Alexandria database"}, "values": {"mean_charges_e": {"Ba": 1.38, "Bi": 0.9, "Cu": 0.17, "Te": -0.82}, "charges_of_unlike_sites_e": {"Te1": -0.89, "Te2": -0.81, "Te3": -0.76}, "mean_basin_volumes_Å3": {"Ba": 28.6, "Bi": 25.6, "Cu": 15.7, "Te": 42.4}}, "ground_state": {"method": "r²SCAN+rVV10", "program": "our DFT code", "energy_above_hull_meV_per_atom": 31, "magnetic_order": "none"}, "run_times": {"this_property": ["Our DFT code, r²SCAN+rVV10 single point with Bader charges (12 atoms, 100 k-points): 22 s on 16 vCPUs (AMD EPYC)."]}}